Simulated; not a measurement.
{"formula": "Fr2TaAt6", "space_group": "I4/mmm", "property": "band gap", "method": {"name": "HSE06, without phonons or spin–orbit coupling", "program": "dft", "known_error": "In our one test on a magnet of a 4d or 5d metal HSE06's gap was about 2 eV wider than the measured one, and in 44 magnetic insulators of 3d metals it missed by 0.7 eV on average."}, "notes": ["Whether the gap is direct is judged in the zone of the magnetic cell, which is twice as large as the crystal's primitive cell and folds its bands.", "HSE06 with spin–orbit coupling isn't set up here for magnets.", "Spin–orbit coupling, which is left out, may change this gap.", "An atomic sphere holds only a third to three quarters of a 4d or 5d ion's spin.", "The remaining notes are on the crystal's structure and ground state.", "Nearly all the compounds of At and Fr from which the hull is built are copies of like elements' compounds, so a missing competing phase is likelier than usual.", "Spin–orbit coupling, left out unless a result names it, is strong in At. In our r²SCAN tests it raised four astatides' formation energies by 0.2 eV per At atom, lowered KAtF₄'s by as much, and narrowed the astatides' gaps by up to 0.9 eV.", "The ground state's band edges weren't searched for again with spin–orbit coupling, so its gap with that may be too wide. The ground state's two gaps alone don't show whether spin–orbit coupling has inverted the bands.", "The magnetic orders were compared without spin–orbit coupling, which is strong on Ta, and can change which is lowest.", "r²SCAN+rVV10 can choose the wrong magnetic order, or give one to a crystal that really has none."], "caution": "The crystal's structure or ground state is in some doubt; see the notes after the results.", "structure": {"cell": {"a": 8.529, "c": 11.408}, "sites": [["Fr", "4d", 0, 0.5, 0.25], ["Ta", "2a", 0, 0, 0], ["At", "4e", 0, 0, 0.2513], ["At", "8h", 0.2418, 0.2418, 0]], "relaxed_in": "r²SCAN+rVV10", "starting_structure": "a guess, made by putting other elements into another crystal's structure, with its cell estimated from like compounds, by learned potentials and a fit to DFT's volumes"}, "values": {"band_gap_eV": 0.96, "gap_type": "direct", "least_direct_gap_eV": 0.96, "band_gap_with_spin_orbit_eV": null, "sizes_of_the_largest_moments_within_atomic_spheres_μB": {"Ta": 0.73}}, "ground_state": {"method": "r²SCAN+rVV10", "program": "dft", "energy_above_hull_meV_per_atom": 0, "band_gap_eV": 0.21, "band_gap_with_spin_orbit_eV": 0.11, "magnetic_order": "antiferromagnetic", "kind_of_order_is_decided_in_this_method": false}, "notes_on_the_results": {"notes": ["The remaining notes are on the crystal's structure and ground state.", "The crystal's relaxation began in space group Fm-3m with 9 atoms in the primitive cell, and didn't keep that symmetry.", "The magnetic order is undecided, since the lowest states are too close to rank with confidence.", "Calculated moments can open a gap as narrow as this crystal's in one that is really a metal, as r²SCAN's do in TaSe₂, though a real gap may also be wider."]}, "run_times": {"this_property": ["HSE06 single point with band energies, 2 runs (18 atoms, 4 k-points, spin-polarised): 32 s (bands at 1 k-point) and 87 s (bands at 3 k-points) on 32 vCPUs (Intel Xeon).", "HSE06 single point (18 atoms, 4 k-points, spin-polarised): 29 s on 32 vCPUs (Intel Xeon).", "Together these used 79 vCPU-minutes."]}}